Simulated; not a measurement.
{"formula": "NbPd5Zn4", "space_group": "P4/mmm", "property": "electric field gradients and quadrupole couplings", "method": {"name": "r²SCAN", "program": "our DFT code", "known_error": "In our tests on 74 crystals, 83 quadrupole couplings of various elements lay typically 10% from the measured ones, and within 25% four times in five, though small ones can be far off."}, "notes": ["The gradients are for atoms at rest. Vzz is the tensor's principal value of largest size. A coupling is the size of eQVzz/h, for the isotope's tabulated quadrupole moment Q (Stone, IAEA, INDC(NDS)-0833, 2021). A site's number counts its element's sites in the structure's order."], "caution": "Some of these results are doubtful; see the notes after them.", "structure": {"cell": {"a": 2.864, "c": 17.505}, "sites": [["Nb", "1a", 0, 0, 0], ["Pd", "1d", 0.5, 0.5, 0.5], ["Pd", "2h", 0.5, 0.5, 0.1136], ["Pd", "2h", 0.5, 0.5, 0.3065], ["Zn", "2g", 0, 0, 0.2102], ["Zn", "2g", 0, 0, 0.4033]], "relaxed_in": "r²SCAN", "starting_structure": "a calculated one from the Alexandria database"}, "values": {"sites": {"Nb": {"Vzz_1e21_V_per_m2": -1.17, "asymmetry": 0.0, "Vzz_axis": "along c", "isotope": "93Nb", "quadrupole_coupling_size_MHz": 9.08, "highest_NQR_line_MHz": 1.51}, "Pd1": {"Vzz_1e21_V_per_m2": 5.32, "asymmetry": 0.0, "isotope": "105Pd", "quadrupole_coupling_size_MHz": 84.8, "highest_NQR_line_MHz": 25.5}, "Pd2": {"Vzz_1e21_V_per_m2": 1.59, "asymmetry": 0.0, "isotope": "105Pd", "quadrupole_coupling_size_MHz": 25.3, "highest_NQR_line_MHz": 7.59}, "Pd3": {"Vzz_1e21_V_per_m2": 4.02, "asymmetry": 0.0, "isotope": "105Pd", "quadrupole_coupling_size_MHz": 64.1, "highest_NQR_line_MHz": 19.2}, "Zn1": {"Vzz_1e21_V_per_m2": -1.15, "asymmetry": 0.0, "isotope": "67Zn", "quadrupole_coupling_size_MHz": 3.38, "highest_NQR_line_MHz": 1.02}, "Zn2": {"Vzz_1e21_V_per_m2": -1.76, "asymmetry": 0.0, "isotope": "67Zn", "quadrupole_coupling_size_MHz": 5.2, "highest_NQR_line_MHz": 1.56}}}, "ground_state": {"method": "r²SCAN", "program": "our DFT code", "energy_above_hull_meV_per_atom": 5, "magnetic_order": "none"}, "notes_on_the_results": {"notes": ["By Löwdin's projections, Nb's d orbitals hold 4.27 electrons, and dxy + dx²−y² − (dxz + dyz)/2 − dz² is +0.31, with z along the axis of Vzz. These counts move charge from anions to cations, so they compare only between sites with like neighbours, and to about 0.03 electron. A positive imbalance makes Vzz more positive, but uneven p orbitals, which aren't counted, often outweigh it.", "The gradient at Pd1, Pd2 and Pd3 is what is left of large parts that cancel. In our repeats of gradients over 0.3 × 10²¹ V/m² that passed our other checks, our DFT code's and VASP's sizes differed by over a quarter at 3 of 36 sites of Pd and 12 of 55 of Pt.", "At Pd1, Pd2, Pd3, Zn1 and Zn2, a coarser mesh of k-points may change the gradient by up to a quarter, or by 0.04 × 10²¹ V/m² where it is small."]}, "run_times": {"this_property": ["Our DFT code, r²SCAN single point with electric field gradients (10 atoms, 2,700 k-points): 21 s on 16 vCPUs (AMD EPYC).", "Our DFT code, r²SCAN single point with electric field gradients (10 atoms, 1,296 k-points): 24 s on 4 vCPUs (AMD EPYC).", "Our DFT code, r²SCAN single point (10 atoms, 576 k-points): 17 s on 4 vCPUs (AMD EPYC).", "Together these used 8.3 vCPU-minutes."]}}